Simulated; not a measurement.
{"fragment": "SiHCl3", "formula": "SiHCl3", "covered_by": "I*, 7 in the cell, or 5.6 a nm²", "face": "tetragonal MoSi₂(112)", "about": "Part of a network of reactions for the thermal atomic layer deposition of MoSi2 on itself. The slab was cut from the crystal at rev-vdW-DF2's lattice (a = 3.215, c = 7.867 Å), and is 8.3 Å thick, with its lowest 57% of atoms held and Si outermost. In rev-vdW-DF2 it had the lowest surface energy of 19 endings of 9 low-index faces that aren't polar, each in its smallest cell, at chemical potentials midway between those of the film's equilibria with its two neighbouring solids. In rev-vdW-DF2's tests of this slab with Cl, CO and an adatom, a finer k-mesh than the energies' moved an energy of adsorption by up to 0.02 eV (1.8%), a wider cell (where the site was the same) by 0.03 eV (2.3%), and more held layers by 0.09 eV (7.4%), where the percentages are of those energies' mean size. Its outer atoms shift off their symmetric places, in patterns that lie within 0.02 eV a cell of one another. The film is taken to be this form of the crystal, though it may grow in another, or be amorphous.", "method": "Plane-wave PAW DFT in our DFT code. rev-vdW-DF2 made the structures and vibrations, from starts that learned potentials proposed, and r²SCAN+rVV10, optB88-vdW and RPBE are single points on those structures. optB88-vdW is close kin to rev-vdW-DF2, so their agreement shows little. RPBE has no dispersion, so it binds large fragments too weakly, to the slab and to each other. A star marks what is adsorbed. Energies are electronic, with no zero-point energy unless they say so. PET-MAD ran with D3 dispersion. The slab is Mo24Si60, with its lowest 48 atoms held, in a cell of 1.24 nm² by 30 Å, with a dipole correction. Its k-mesh is 2×2 shifted for structures and 3×3 for energies, which are extrapolated from a Gaussian smearing of 0.2 eV. Each energy had a search for lower electronic states. rev-vdW-DF2's also tested for a magnet, and the other methods have spin only where it found one. In a bond or a structure the slab's atoms are marked (s) and the layer's (l), and z is from the slab's highest atom under the layer alone. Atoms count as bonded within 1.22 times the sum of their covalent radii plus 0.1 Å, and hollows of different stacking aren't told apart. Wavenumbers are with the slab held still, so by the reduced mass the stretch of a bond to one of its atoms is too low, by up to about half where that atom is much the lighter. The layer is held still too, so the stretch of a heavy atom's bond to one of its light atoms can be several times too low. The layer's copies are spectators, and whatever the equation names is added to them. Every structure has that same count, which stay whole on the slab but are arranged anew, and its energy is taken against the layer alone, as its own search arranged it, which needn't be the lowest way. What is added can squeeze the spectators into the rest of a small cell, which can cost more than on a wide face at this coverage. Only a metal atom that is added, bare or in a complex, may bond to spectators, and not if one of its ligands is their like. Any other bond to one counts as another species, and so as another step. Whether such a layer would form, or last at a process's temperature, isn't tested here.", "the_layer_alone_in_rev-vdW-DF2": {"copies_by_their_bonds": {"I to 1 Si": 6, "I to 1 Mo and 2 Si": 1}, "it_rebuilds_the_face": "It moves atoms of the slab by up to about 1.0 Å."}, "known_errors": ["Against 9 binding energies of H, O and small molecules on Ru, Rh and Ir, derived from measurements, the mean absolute error was 0.33 eV (29% of the mean size) in rev-vdW-DF2, 0.49 (43%) in r²SCAN+rVV10, 0.33 (29%) in optB88-vdW and 0.29 (25%) in RPBE. In rev-vdW-DF2, all of them were too strong. RPBE's error is mostly that of NH₃ and two alkanes, which it binds too weakly or not at all. In rev-vdW-DF2, 7 differences between them of over 0.2 eV (0.61 on average) were 25% off, and 100% had the right sign. So rev-vdW-DF2 missed our pass mark (0.2 eV and 25%, with differences under 50% off and 85% right in sign). Trends between faces are barely tested. No measured case had a halogen, a precursor or a large ligand, or was on Mo or a compound.", "That check is of clean faces. Among spectators only two values were checked, water's binding among O on Ru and CO's barrier to burning among O on Rh (with 0.44 of a layer, against the measured 0.5), and the mean absolute error was 0.18 eV (20% of the mean size) in rev-vdW-DF2, 0.33 (37%) in r²SCAN+rVV10, 0.18 (21%) in optB88-vdW and 0.27 (30%) in RPBE. These are too few for a pass.", "A lower arrangement may exist. A fragment that is no step's reactant has seldom had such a start.", "Of 161 random states and tops on covered faces, a search twice as long from another seed found one lower by over 0.1 eV for 29 (18%), by 1.12 eV at most, and only a higher one for 25. It found one for 1 of the 2 that had none.", "In 14 random cases with no spin in the narrower cells, VASP's r²SCAN+rVV10 gave the saddles' heights over their two ends within 0.008 eV of this program's on average (1.0% of their mean size), and 0.04 eV at worst."], "search": "The learned potential PET-MAD relaxed 112 starts, and then 64 changes to the lowest. The starts brought the free molecule down onto the layer or into a hole in it, or took its poses from the clean face, so a lower form may lie behind a barrier. Some were set aside, as one of the slab's atoms left its site (14 starts). Another learned potential relaxed the lowest again. DFT relaxed 6 of the proposed structures.", "reaction": "SiHCl3(g) → SiHCl3*", "its_energy_eV": {"covered": {"rev-vdW-DF2": -0.37, "r²SCAN+rVV10": -0.53, "optB88-vdW": -0.45, "RPBE": 0.27, "range": "0.80 eV, 198% of their mean size (0.16 eV without RPBE)", "signs": "differ, but only by RPBE's"}, "clean": {"rev-vdW-DF2": -0.4, "r²SCAN+rVV10": -0.41, "optB88-vdW": -0.5, "RPBE": 0.22}}, "rise_from_the_clean_face_eV": {"rev-vdW-DF2": 0.03, "r²SCAN+rVV10": -0.12, "optB88-vdW": 0.05, "RPBE": 0.05, "range": "0.17 eV, of values near zero (0.17 eV without RPBE)", "signs": "differ"}, "in_rev-vdW-DF2": {"bonded": "it lies clear of the slab", "bonded_on_the_clean_face": "no bond to the slab", "bonds_to_the_slab_Å": "none, and the nearest contact is 5.33 Å", "own_bonds_Å": {"Cl1–Si2": 2.04, "Si2–H3": 1.48, "Si2–Cl4": 2.05, "Si2–Cl5": 2.05}, "bader_charge_e": -0.02, "bader_charges_e": {"Cl1": -0.74, "Si2": 2.81, "H3": -0.62, "Cl4": -0.74, "Cl5": -0.73}, "work_function_eV": {"the_layer_alone": 5.22, "with_it": 4.89}, "wavenumbers_cm-1": "16 20 23 33 34 41 165 166 237 468 564 568 768 770 2233", "to_the_nearest_spectators_Å": ["Cl4–I(l) 3.86", "Cl5–I(l) 3.92", "Cl1–I(l) 4.00"], "structure_Å": "Cl1 0.00 0.00 4.38; Si2 1.47 0.63 5.65; H3 0.86 1.13 6.90; Cl4 2.55 2.13 4.77; Cl5 2.72 -0.93 6.09; I(l) 0.96 2.47 1.27; I(l) 3.32 -1.22 2.23; I(l) -3.08 1.59 2.38"}, "notes_on_the_results": {"doubts": ["SiHCl3*, with the layer, moves an atom of the slab by about 1.39 Å, so it doesn't simply lie on the face as that was cut."]}, "run_times": ["a search for a fragment's layers with the learned potential PET-MAD (102 atoms): 2,400 s on 16 vCPUs (AMD EPYC).", "anneals by molecular dynamics, and relaxations with a learned potential, and not DFT (91 atoms): 99 s on one shared H100.", "relaxations with a learned potential, and not DFT, 2 runs (91 to 96 atoms): 1 to 2 s each on one shared H100.", "rev-vdW-DF2 relaxation of a slab in our DFT code, 11 runs (91 to 96 atoms): 82 to 791 s each on 16 vCPUs (AMD EPYC, Intel Xeon).", "rev-vdW-DF2 single point on a slab in our DFT code, with a search for lower electronic states, 4 runs (91 to 96 atoms): 71 to 595 s each on 16 vCPUs (AMD EPYC, Intel Xeon).", "a search for a fragment's poses with the learned potential PET-MAD (89 atoms): 430 s on 16 vCPUs (AMD EPYC).", "a search for a fragment's poses among spectators with the learned potential PET-MAD (96 atoms): 626 s on 16 vCPUs (AMD EPYC).", "r²SCAN+rVV10 single point on a slab in our DFT code, with a search for lower electronic states, 2 runs (91 to 96 atoms): 212 to 275 s each on 16 vCPUs (Intel Xeon).", "optB88-vdW single point on a slab in our DFT code, with a search for lower electronic states, 2 runs (91 to 96 atoms): 84 to 146 s each on 16 vCPUs (Intel Xeon).", "RPBE single point on a slab in our DFT code, with a search for lower electronic states, 2 runs (91 to 96 atoms): 37 to 129 s each on 16 vCPUs (AMD EPYC, Intel Xeon).", "rev-vdW-DF2 force constants of an adsorbate by finite differences in our DFT code (96 atoms): 571 s on 16 vCPUs (AMD EPYC)."]}